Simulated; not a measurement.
{"material": "amorphous Sb₃₅Ge₂₅Se₄₀", "family": "selector and phase-change alloys", "design": {"base": "Ge", "second": "Se", "second_percent": 40, "third": "Sb", "third_percent": 35, "fourth": null, "fourth_percent": 0}, "nominal_atomic_percent": {"Ge": 25.0, "Sb": 35.0, "Se": 40.0}, "method": "A learned potential (a NEP) cooled 6 melts of about 100 atoms (starting temperature 1200 K) at 0.7 K/ps, under 0.3 GPa, and another, PET-MAD, annealed them. r²SCAN+rVV10 then relaxed each glass's atoms and volume at 0 K. The melts were cooled under a load, which was chosen to bring six trial glasses near their measured densities. So fast a quench leaves more disorder than a real glass has, and the composition may really crystallise or unmix. The cells were relaxed in r²SCAN+rVV10 at one k-point, without spin, first by VASP and then more tightly by our DFT code, which moved a cell's atoms by up to 0.57 Å. The density, the neighbours, the spectrum and HSE06's levels are our DFT code's, of the cells as it left them. The moduli, the formation energy and any dielectric constant are VASP's, of the cells as VASP had left them. A cell counts as relaxed if no force is over 0.15 eV/Å. A learned potential proposes how the ions follow a strain or a field, and directions in which it slides are pinned. That can leave one cell's modulus a fifth too high. The moduli are Voigt's averages, an upper bound. Neighbours are counted within 0.4 Å of the sum of their covalent radii but not across four-membered rings, and their means are over the atoms. The mean bond length averages each kind of bond's median. The formation energy is from the elements' crystals and molecules, whose runs had their own cutoff and k-meshes, with no correction. The electrons' responses are plain r²SCAN's. The spectrum is our DFT code's, of independent electrons on a 2×2×2 mesh, with the empty bands raised by HSE06's shift. Tauc's line is fitted where α is 100,000 to 400,000 per cm. The index is at 1550 nm, from that spectrum alone. The index leaves out the defects' absorption, below the Tauc gap or under 0.25 eV in r²SCAN. A nearly gapless cell's index can be a fifth from the others'. The gap between a cell's HSE06 levels is left out where its gap at Γ in r²SCAN+rVV10 is under 0.25 eV, as such a cell may have a lower state with spin. In plain r²SCAN the mean gap of the cells whose HSE06 gaps are given is 0.54 eV at Γ, but 0.32 eV on the spectrum's mesh, so a gap at Γ can overstate a cell's band gap.", "check_against_measurements": {"summary": "Against measurements on chalcogenide films and glasses, this method's mean error, and its root-mean-square error in a change, were: density 3% low and 4% (32 cases, and 1 with no value); Young's modulus 14% low and 20% (32 cases); index 7% high and 11% (18 cases); dielectric constant κ 4% high and 24% (8 cases, and 2 with no value); Tauc gap 22% low and 29% (27 cases). Over amorphous materials of all sorts, they were 1% high and 2% for 50 bond lengths, and 1% high and 13% for 53 coordination numbers. Between like materials the Tauc gap did no better than predicting no change. There were too few cases to judge dielectric constant κ. No formation energy or thermal conductivity was compared. The check didn't have our DFT code's relaxation, spectra and levels, so the errors with those are untested.", "properties": {"density": {"bar": "met", "least_change_taken_as_resolved": "10%"}, "Young's modulus": {"bar": "missed, with an error in a change of 20%, against a bar of 13% and 44% for predicting no change", "least_change_taken_as_resolved": "22%"}, "refractive index": {"bar": "missed, with an error in a change of 11%, against a bar of 3.5% and 22% for predicting no change", "least_change_taken_as_resolved": "13%"}, "mean bond length": {"bar": "missed, with an error in a change of 2.7% among films, against a bar of 2% and 22% for predicting no change", "least_change_taken_as_resolved": "4%"}, "mean coordination number": {"bar": "missed, with an error in a change of 13% (15% among films), against a bar of 10% and 69% for predicting no change", "least_change_taken_as_resolved": "17%"}}, "failed": {"Tauc gap, between like materials": "an error in a change of 29%, against a bar of 9% and 24% for predicting no change"}}, "density_g_per_cm3": {"mean": 5.268, "standard_error": 0.027, "cells": 6}, "youngs_modulus_gpa": null, "refractive_index": {"mean": 4.175, "standard_error": 0.093, "cells": 6}, "tauc_gap_ev": {"mean": 0.646, "standard_error": 0.075, "cells": 6}, "mean_coordination": {"mean": 2.92, "standard_error": 0.019, "cells": 6}, "mean_bond_length_angstrom": {"mean": 2.608, "standard_error": 0.004, "cells": 6}, "formation_energy_ev_per_atom": {"mean": -0.063, "standard_error": 0.004, "cells": 6}, "reuss_lower_bound_on_youngs_modulus_gpa": null, "neighbours": {"Ge": {"Ge": {"number": 0.827, "median_distance_angstrom": 2.495}, "Sb": {"number": 0.967, "median_distance_angstrom": 2.7}, "Se": {"number": 2.027, "median_distance_angstrom": 2.413}}, "Sb": {"Ge": {"number": 0.69, "median_distance_angstrom": 2.7}, "Sb": {"number": 1.486, "median_distance_angstrom": 2.907}, "Se": {"number": 0.995, "median_distance_angstrom": 2.637}}, "Se": {"Ge": {"number": 1.267, "median_distance_angstrom": 2.413}, "Sb": {"number": 0.871, "median_distance_angstrom": 2.637}}}, "spectrum": {"note": "Near and below the gap it includes the defect states that so fast a quench leaves. There one cell's transition can dominate, and so coarse a mesh can exaggerate it. Points that those lowest transitions dominate are left out.", "photon_energy_ev": [0.1, 1.1, 1.6, 2.1, 2.6, 3.1, 3.6], "epsilon_2": [0.0, 5.921, 9.128, 12.14, 13.689, 14.333, 14.105]}, "each_cells_hse06_gap_between_levels_at_gamma_ev": [null, 0.957, 0.879, 0.651, 0.417, 0.849], "hse06_shift_of_the_spectrum_ev": 0.272, "each_cells_refractive_index": [4.487, 3.954, 4.099, 3.988, 4.193, 4.401], "notes_on_the_results": {"why_null": "Values of youngs_modulus_gpa and reuss_lower_bound_on_youngs_modulus_gpa that aren't known to be sound are left out.", "remarks": ["Cell 1 gave no response to a field. As VASP had left it, its gap in r²SCAN is under 0.25 eV, which is too narrow for a finite field.", "Cell 3 gave no response to a field. The electrons didn't reach self-consistency.", "Cell 4 gave no response to a field. As VASP had left it, its ε∞ was very uneven or far too large, as a level in the gap can make it, and is left out.", "HSE06's highest filled and lowest empty levels at Γ may be a defect's.", "HSE06's shift is how much further apart it puts the six levels on each side of the gap, on average, than r²SCAN does.", "Tauc's line is fitted to the cells' mean r²SCAN spectrum of independent electrons, raised by HSE06's shift, where α is 100,000 to 400,000 cm⁻¹.", "The cells that have a spectrum have a mean density of 5.268 g/cm³.", "These cells' mean spectrum absorbs at the index's wavelength (α is about 40,000 cm⁻¹), so that figure is the real part."]}, "run_times": ["melt and quench on a learned NEP in LAMMPS, and an anneal on PET-MAD-S 1.6, 6 runs (97 to 103 atoms): 1,069 to 1,158 s each on 4 vCPUs (AMD EPYC).", "r²SCAN+rVV10 relaxation in our DFT code, 6 runs (97 to 103 atoms): 98 to 250 s each on 8 vCPUs (AMD EPYC, Intel Xeon).", "r²SCAN optical spectrum and HSE06 levels in our DFT code, 6 runs (97 to 103 atoms): 119 to 205 s each on 16 vCPUs (AMD EPYC, Intel Xeon)."]}